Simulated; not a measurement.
{"formula": "LaScAgGa", "space_group": "F-43m", "property": "orbital make-up of the electronic states", "method": {"name": "r²SCAN, with Löwdin's projections of the states", "program": "our DFT code", "known_error": "In our tests on 61 crystals, our DFT code and VASP agreed within 0.05 eV on a centre and 1 point on a share nine times in ten, but another choice of orbitals often changes a share by 10 to 60% of itself, and typically moves a centre by 0.1 eV, or by 0.3 for an early metal's d and 0.7 for a metal's p."}, "notes": ["Our DFT code projects the states on free atoms' orbitals, made orthogonal by Löwdin's method, and our own script averages over energy, so counts and shares are approximate.", "A shell's centre is the mean energy of the middle 80% of its filled states, over all its element's atoms, and its marks are the means around their 10% and 90% points. Its count includes its share of the bonds, so a formally empty shell has one too.", "Energies are from the Fermi level, and states are counted down to −12 eV, or −17 for La 5d, Sc 3d, Ga 4s and Ga 4p. A shell may have gaps between its marks, so its centre is a mean and needn't be a level. Weight in a distant band can pull a mark far out, and the centre too.", "Densities of states are of both spins, and are converged to about 5%, except beside narrow peaks and in dips. Those at the Fermi level are averaged over about 0.1 eV, so beside a steep edge they take in its tail.", "The rest of the states lies in shells that aren't named, such as most elements' outer s, or in no orbital, as between the atoms. Most metals' empty p shells aren't projected on, so their neighbours' counts and shares take in part of that weight.", "The d shells of La and Sc are wide enough to take in part of the neighbours' states, so their weight in the filled states and at the Fermi level can be too high.", "The f shell of La is empty in the free atom, so its count is mixed in from other states, and its weight in the filled states and at the Fermi level depends much on the projection."], "values": {"filled_shells": {"La 5d": {"electrons_per_atom": 2.5, "centre_eV": -2.21, "lower_mark_eV": -5.8, "upper_mark_eV": -0.5}, "La 4f": {"electrons_per_atom": 0.2, "centre_eV": -1.53, "lower_mark_eV": -5.2, "upper_mark_eV": -0.3}, "Sc 3d": {"electrons_per_atom": 1.5, "centre_eV": -1.52, "lower_mark_eV": -4.7, "upper_mark_eV": -0.3}, "Ag 4d": {"electrons_per_atom": 9.7, "centre_eV": -5.19, "lower_mark_eV": -5.4, "upper_mark_eV": -4.8}, "Ga 4s": {"electrons_per_atom": 1.3, "centre_eV": -6.01, "lower_mark_eV": -6.8, "upper_mark_eV": -3.6}, "Ga 4p": {"electrons_per_atom": 2.5, "centre_eV": -1.6, "lower_mark_eV": -3.9, "upper_mark_eV": -0.5}}, "states_at_the_fermi_level_per_eV_per_atom": 0.75, "mean_states_per_eV_per_atom_in_ranges_from_the_fermi_level": {"−1.5 to 0 eV": 0.66, "−0.3 to 0 eV": 0.4, "0 to 0.3 eV": 1.26, "0 to 1.5 eV": 1.3}, "shares_at_the_fermi_level_percent": {"Sc 3d": 45, "La 5d": 35, "Ga 4p": 6, "Ag 4d": 3, "La 4f": 3, "Ga 4s": 1, "the rest": 7}, "states_at_the_fermi_level_per_eV_per_atom_of_its_element": {"La 5d": 1.06, "La 4f": 0.076, "Sc 3d": 1.36, "Ag 4d": 0.096, "Ga 4s": 0.019, "Ga 4p": 0.17}}, "structure": {"cell": {"a": 7.241}, "sites": [["La", "4a", 0, 0, 0], ["Sc", "4b", 0.5, 0.5, 0.5], ["Ag", "4c", 0.25, 0.25, 0.25], ["Ga", "4d", 0.75, 0.75, 0.75]], "relaxed_in": "r²SCAN", "starting_structure": "a calculated one from the Alexandria database"}, "ground_state": {"method": "r²SCAN", "program": "our DFT code", "energy_above_hull_meV_per_atom": 97, "magnetic_order": "none"}, "notes_on_the_results": {"notes": ["Within 1.5 eV of the Fermi level the density of states, per eV and atom and averaged over about 0.1 eV, is highest (2.32) at +0.80 eV. It stays above half of that from +0.68 to +1.38 eV. Within 1.5 eV of the Fermi level it is lowest (0.38) at −0.15 eV."]}, "run_times": {"this_property": ["Our DFT code, r²SCAN single point with density of states (4 atoms, 9×9×9 k-mesh, 16×16×16 k-mesh for the density of states): 21 s on 4 vCPUs (Intel Xeon)."]}}